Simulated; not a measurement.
{"formula": "Ba2Au2SnP", "space_group": "P-6m2", "property": "optical response and colour of a metal", "method": {"name": "r²SCAN", "program": "dft", "known_error": "In our tests on 21 metals, its reflectance near 633 nm missed the measured one by 4 percentage points in the median, but by 19 to 28 in copper, TiN and AuAl₂, and in an earlier test by 38 in VN."}, "notes": ["The spectrum is that of independent particles, without local fields or spin–orbit coupling. The free electrons' damping isn't calculated, but taken as 0.1 eV. The transitions between bands are smeared by 0.1 eV, and their lifetimes, which would smooth peaks and dips, are left out.", "A reflectance is a flat surface's at normal incidence, and the colour is that of its mirror reflection in daylight. They and ε are means over polarisations. The film is free-standing and has that mean ε, and the sunlight is AM1.5G. The sphere is far smaller than the wavelength, and a value for a range is a mean over photon energy.", "r²SCAN puts the filled d bands of Au too high, so any transitions from them begin too low, in a true metal by some tenths of an eV.", "The lowest plasmon is taken as the first energy at which ε₁ rises through zero with an ε₂ under 2, or under 5 if that zero is sharp. The strongest peak of energy loss can lie far higher. Over 8 eV ε₁ often grazes zero, so the plasmon can be many eV wide, and another zero could have counted. Its energy hasn't been tested against measurement."], "structure": {"cell": {"a": 4.592, "c": 9.555}, "sites": [["Ba", "2g", 0, 0, 0.2311], ["Au", "1c", "1/3", "2/3", 0], ["Au", "1f", "2/3", "1/3", 0.5], ["Sn", "1d", "1/3", "2/3", 0.5], ["P", "1e", "2/3", "1/3", 0]], "relaxed_in": "r²SCAN", "starting_structure": "a calculated one from the Open Quantum Materials Database"}, "values": {"unscreened_plasma_energy_of_free_electrons_eV": 3.18, "least_unscreened_plasma_energy_over_polarisations_eV": 0.45, "polarisation_of_plasmon_and_onset": "across c", "lowest_plasmon_eV": 10.58, "interband_onset_eV": null, "reflectance_percent": {"450 nm": 37, "550 nm": 39, "633 nm": 45, "650 nm": 45}, "permittivity_at_633_nm": {"ε1": 1.1, "ε2": 11}, "interband_ε2": {"0.5 eV": 6.5, "0.75 eV": 8.5, "1 eV": 9.1, "1.25 eV": 15, "1.5 eV": 16, "2 eV": 10, "3 eV": 8.5, "5 eV": 6.5}, "colour_CIELAB": {"L*": 70, "a*": 3, "b*": 4, "C*": 5}, "sunlight_absorbed_by_an_opaque_piece_percent": 57, "daylight_through_a_10_nm_film_percent": 43, "width_of_hyperbolic_range_eV": 0.32, "absorption_of_a_small_sphere_in_water_um2_per_um3": {"400 to 700 nm": 19, "700 to 1350 nm": 5.9}, "mean_interband_ε2_from_800_to_2500_nm": 11}, "ground_state": {"method": "r²SCAN", "program": "dft", "energy_above_hull_meV_per_atom": 43, "magnetic_order": "none"}, "notes_on_the_results": {"notes": ["The free electrons' plasma energy is 3.18 eV (3.9 across c and 0.4 along c). The plasmon is given for light polarised across c, where the crystal conducts best. That polarisation's ε₁ first rises through zero at 0.91 eV, but with an ε₂ of 14 that is too damped to count as a plasmon. The lowest zero that is sharp, or has little loss, is the plasmon at 10.58 eV.", "Up to 8 eV, the mean ε₂ of the transitions between bands has local peaks of 18 at 1.4 eV and 7.8 at 4.6 eV. For light polarised across c, the ε₂ of the transitions between bands is already over 1 at 0.3 eV, the lowest energy that is looked at, so no onset is given. A clear window, in which it stays under 1 just above the plasmon, is looked for only where the plasmon lies under 5 eV.", "At 633 nm, by axis, ε is −2.8 + 14i across c and 8.8 + 5.3i along c. Depending on the polarisation, it reflects 53% across c and 29% along c, a contrast of 23 points by the unrounded values.", "Between 0.5 and 5 eV, a small sphere of it in water absorbs with its most prominent peak at 3.16 eV, where its cross-section for each volume is 36 μm² per μm³ and ε is −0.15 + 7.2i for the polarisation that absorbs most. By 5 eV that cross-section has risen further, to 63. The sphere's plasmon needs ε₁ near −3.5 and a small ε₂.", "From 0.3 eV, the lowest energy that is looked at, to 0.62 eV the crystal is hyperbolic: ε₁ is negative for one polarisation and positive for another, and in both larger in size than ε₂. The loss matters least at 0.37 eV, where ε is −83 + 40i across c and 9.9 + 0.41i along c. Its upper end is set by the negative ε₁, and just beyond it ε is −16 + 17i across c."]}, "run_times": {"this_property": ["r²SCAN single point with independent-particle optics (6 atoms, 500 k-points, 97 bands, k·p interpolation between the k-points): 63 s on 4 vCPUs (AMD EPYC)."]}}